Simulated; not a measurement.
{"formula": "Hf2N2S", "space_group": "P-3m1", "property": "elastic stiffness", "method": {"name": "r²SCAN, from the stresses under strains of about 1% with the atoms relaxed, at 0 K", "program": "dft", "known_error": "In our tests of r²SCAN on semiconductors and insulators without moments, the bulk modulus was typically 6% from the measured one (167 crystals), and the shear modulus 4%, mostly too high (57)."}, "notes": ["The constants are the independent ones, in Voigt's notation, with x along a and y in the plane of a and b.", "The first three moduli are a polycrystal's, as Hill's means of Reuss's and Voigt's bounds, and they give the sound speeds and the Debye temperature. The hydrostatic bulk modulus is a single crystal's, in the limit of zero pressure. The minimum conductivity is Cahill's estimate of what vibrations alone would carry in the same solid fully disordered, at high temperature, and isn't the crystal's.", "An elastically stable crystal can still have unstable vibrations.", "The values leave out spin–orbit coupling.", "The remaining notes are on the crystal's structure and ground state.", "A real form can lie above another if it is made at high pressure or temperature. DFT can also misrank two forms, as r²SCAN puts rutile above anatase, and hcp Co above bcc.", "The gap in r²SCAN is typically 20 to 30% too narrow, by our tests."], "caution": "The crystal's structure or ground state is in some doubt; see the notes after the results.", "values": {"bulk_modulus_GPa": 178, "shear_modulus_GPa": 88.2, "young_modulus_GPa": 227, "poisson_ratio": 0.29, "elastically_stable": true, "elastic_constants_GPa": {"C11": 308, "C12": 151, "C13": 101, "C33": 284, "C44": 100, "C14": 26.1}, "density_g_per_cm3": 9.73, "hydrostatic_bulk_modulus_GPa": 177, "bulk_modulus_bounds_GPa": [177, 179], "shear_modulus_bounds_GPa": [84.2, 92.3], "universal_anisotropy_index": 0.49, "bulk_over_shear_modulus": 2.02, "young_moduli_along_x_y_z_GPa": [210, 210, 240], "linear_compressibilities_along_x_y_z_per_TPa": [1.66, 1.66, 2.33], "longitudinal_sound_speed_km_per_s": 5.51, "transverse_sound_speed_km_per_s": 3.01, "mean_sound_speed_km_per_s": 3.36, "debye_temperature_K": 413, "minimum_lattice_thermal_conductivity_W_per_m_K": 1.1}, "structure": {"cell": {"a": 3.579, "c": 6.418}, "sites": [["Hf", "2d", "1/3", "2/3", 0.2966], ["N", "2d", "1/3", "2/3", 0.6342], ["S", "1a", 0, 0, 0]], "relaxed_in": "r²SCAN", "starting_structure": "a calculated one from the Materials Project"}, "ground_state": {"method": "r²SCAN", "program": "dft", "energy_above_hull_meV_per_atom": 15, "magnetic_order": "none"}, "notes_on_the_results": {"notes": ["The remaining notes are on the crystal's structure and ground state.", "The crystal lies 15 meV per atom above another structure of this formula, one built by analogy with a form of Zr₂N₂S, in space group P6_3/mmc."]}, "run_times": {"this_property": ["r²SCAN relaxation in a fixed cell for the elastic constants, 4 runs (5 atoms, 320 k-points, 4 steps): 13 to 15 s each on 4 vCPUs (AMD EPYC), summing to 57 s."]}}